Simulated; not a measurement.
{"formula": "SrLaMgNbO6", "space_group": "I-4", "property": "second-order optical susceptibility", "method": {"name": "r²SCAN perturbation theory to third order, for the electrons at low frequency with the ions held", "program": "The DFT code, with our own scripts for the figures over directions", "known_error": "In our tests on 17 crystals with gaps over 1.5 eV in r²SCAN, a main entry was typically 15% from the one measured with infrared light and at worst 3 times it, in NaNO₂, and small entries were far rougher."}, "notes": ["The response has local fields but no excitons, and keeps r²SCAN's own gap, which is about 4.1 eV on its k-mesh, though a mesh can miss the band edges.", "d is half of χ⁽²⁾, in Voigt's notation with x, y and z along a, b and c. Symmetry, and Kleinman's at low frequency, gives the entries that aren't listed, and all change sign in the inverted crystal.", "A powder's d is Kurtz and Perry's root mean square over orientations, which ignores phase matching. The largest d is a size, without its sign.", "Miller's ratio is the powder's d over the cube of the mean linear susceptibility.", "The remaining notes are on the crystal's structure and ground state.", "In a wide-gap oxide of Ti, V, Nb, Ta, Mo or W, the gap in r²SCAN is typically 0 to 15% below the measured edge of absorption, by our tests."], "caution": "Some of these results are doubtful; see the notes after them.", "structure": {"cell": {"a": 5.595, "c": 8.054}, "sites": [["Sr", "2a", 0, 0, 0], ["La", "2b", 0, 0, 0.5], ["Mg", "2c", 0, 0.5, 0.25], ["Nb", "2d", 0, 0.5, 0.75], ["O", "4f", 0, 0.5, 0.5041], ["O", "8g", 0.1883, 0.1996, 0.7405]], "relaxed_in": "r²SCAN", "starting_structure": "a calculated one from the Alexandria database"}, "values": {"powder_d_pm_per_V": 2.75, "largest_d_with_pump_and_harmonic_polarised_alike_pm_per_V": 3.76, "light_polarised_for_that_d": "at θ = 55° from z and φ = −11° from x", "d_pm_per_V": {"d31": -3.04, "d14": 1.17}, "refractive_indices_for_light_polarised": {"across c": 2.083, "along c": 2.126}, "miller_ratio_pm_per_V": 0.07}, "ground_state": {"method": "r²SCAN", "program": "dft", "energy_above_hull_meV_per_atom": 1, "magnetic_order": "none"}, "notes_on_the_results": {"notes": ["A vibration at Γ is imaginary, at 85i cm⁻¹, so in r²SCAN the crystal would distort, unless zero-point motion or heat holds it. The values are for the structure as it stands."]}, "run_times": {"this_property": ["r²SCAN DFPT Raman tensors and χ⁽²⁾ with their ground state (10 atoms, 3×3×3 k-mesh, 4×4×4 k-mesh for the density and further k-points of its own for the field's response): 44 s on 16 vCPUs (AMD EPYC)."]}}